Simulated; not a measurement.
{"formula": "In2TeSe4", "space_group": "I4/m", "property": "point defect", "of": {"defect": "Ni on Te's site"}, "method": {"name": "r²SCAN+rVV10 supercell at one k-point, searched from several starting structures in PBEsol, corrected for its size, and set against HSE06's band edges", "program": "VASP 6.6.1, with our DFT code for the band edges and the permittivity, and pydefect 0.10.1 for the correction", "known_error": "Twenty-nine levels of Ti to Cu, nearly all in tetrahedral semiconductors, were 0.2 eV from measured ones on average, but both in gaps of over 3.5 eV were 0.8 too high; formation energies were 0.5 eV off for Schottky and Frenkel pairs, nearly all in halides, and a like calculation of neutral oxygen vacancies was 0.8 eV off."}, "notes": ["Charges from 0 to −4 were calculated, in a supercell of 56 atoms whose images lie 12.8 Å apart. There, at one mean-value k-point, away from Γ, VASP relaxed 21 defect structures with PBEsol, and then, with r²SCAN+rVV10, the best at each charge that the defect held. A relaxation stops, often at its first step in the second functional, once it is predicted to gain under 4 meV more in the first or 8 meV in the second, and that gain is counted. One that runs out of steps may have up to 50 meV left. The size correction (after Kumagai and Oba) uses a static permittivity of 10 to 23 by axis.", "Only the nearest neighbours are listed, so longer bonds may be left out.", "The remaining notes are on the crystal's structure and ground state.", "The gap in r²SCAN+rVV10 is typically 20 to 30% too narrow, by our tests."], "caution": "Some of these results are doubtful; see the notes after them.", "structure": {"cell": {"a": 7.566, "c": 6.965}, "sites": [["In", "4d", 0, 0.5, 0.25], ["Te", "2a", 0, 0, 0], ["Se", "8h", 0.1891, 0.3236, 0]], "relaxed_in": "r²SCAN+rVV10", "starting_structure": "a calculated one from the Alexandria database"}, "values": {"host_band_gap_eV": 2.05, "stable_charges": [0, -1], "further_charges_may_be_stable": true, "transition_levels": [{"charges": "0/-1", "above_valence_band_eV": 1.6, "below_conduction_band_eV": 0.45}], "formation_energy_with_fermi_level_at_valence_band_top_eV": {"0": 1.01, "-1": 2.61, "-2": 5.46}, "formation_energy_with_fermi_level_in_mid_gap_eV": 1.01, "growth_for_these_energies": {"favours_the_defect": "most", "chemical_potentials_from_elements_at_0_K_eV": {"Ni": -0.95, "Te": -0.01}, "in_equilibrium_with": ["solid Te₂Se from our own calculations", "solid In₂Se₃ (structure by analogy)", "solid NiSe₂ from the Materials Project"]}, "unpaired_electrons": {"0": 0, "-1": 1}, "capture_of_a_carrier": {"charge_before": -1, "captures": "hole", "zero_phonon_line_eV": 1.6, "relaxation_energy_eV": 0.31, "mean_phonon_energy_meV": 21, "huang_rhys_factor": 14.6, "classical_barrier_to_nonradiative_capture_eV": 1.36, "emission_peak_if_radiative_eV": 1.29, "emission_width_at_300_K_eV": 0.3}}, "ground_state": {"method": "r²SCAN+rVV10", "program": "our DFT code", "energy_above_hull_meV_per_atom": 0, "magnetic_order": "none"}, "notes_on_the_results": {"notes": ["Aligned by the mean electrostatic potential, HSE06's valence-band top lies 0.28 eV below r²SCAN+rVV10's, and its conduction-band bottom 0.16 eV above r²SCAN+rVV10's, whose gap is 1.61 eV with the supercell's settings. These values leave out spin–orbit coupling, which hardly changes the ground state's gap. Unless it is said below, a deep level stays put while those edges move, so its depth changes by that edge's shift.", "At a charge of −1, with one unpaired electron and 85% of the atoms' spin on one Ni, it has 4 Se at 2.48 Å, where Te had 4 Se at 2.84 Å. At a charge of 0, it has 4 Se at 2.36 Å, where Te had 4 Se at 2.84 Å.", "At a charge of −1 the defect can capture a hole from the valence-band top, which frees 1.60 eV. The atoms then move, by 3.0 amu^½ Å in mass-weighted distance, and give 0.31 eV to phonons, so the emission peaks at 1.29 eV. Of that relaxation, 0.10 eV is the correction for the cell's size, mostly for the ions' polarisation beyond it. The motion and its forces are only those within the cell. By the forces that set off that motion, the phonons' mean energy is 21 meV, and so the Huang–Rhys factor is 15. That makes the band 0.19 eV wide at half its height in the cold, and 0.30 eV at 300 K. The two states' parabolas cross 1.4 eV up, which is the classical barrier to capture without light. Any error in HSE06's gap passes into these energies. Stiff modes rule the phonons' mean energy, so the Huang–Rhys factor is a lower bound. This isn't the light of a transition within Ni's own d or f shells, which wasn't calculated. The hole is taken from its band's edge, though by this method it first traps itself in this crystal, by perhaps 0.20 eV, which would lower the zero-phonon line by as much. In our tests in GaN, this method's emission peaks were 0.15 to 0.9 eV too low.", "Where Ni has a partly filled d or f shell, its levels are less sure, since r²SCAN misplaces such a shell. At a charge of −2 a state with two unpaired electrons lay lowest in PBEsol, but had some of its charge in a band. So the one that was kept, with no unpaired electrons, may be an excited state, and that charge more stable than it seems. No run was made at a positive charge, since the search stops where PBEsol shows no level of the defect's own for more holes, so such a state isn't ruled out."]}, "run_times": {"this_property": ["Our DFT code, r²SCAN single point, 2 runs (7 atoms): 5 s (45 k-points) and 33 s (192 k-points) on 4 vCPUs (Intel Xeon Platinum 8488C).", "Our DFT code, r²SCAN single point with band energies, 5 runs (7 atoms): from 5 s (45 k-points, bands at 43 k-points) to 15 s (45 k-points, bands at 57 k-points) on 4 vCPUs, summing to 53 s.", "Our DFT code, HSE06 single point with band energies (7 atoms, 45 k-points, bands at 7 k-points): 72 s on 16 vCPUs (Intel Xeon).", "Our DFT code, r²SCAN DFPT Γ-point phonons, permittivity and Born charges with their ground state (7 atoms, 72 k-points, 6×6×6 k-mesh for the density and further k-points of its own for the field's response): 3.3 min on 4 vCPUs (Intel Xeon Platinum 8375C).", "pydefect, finite-size charge corrections, 21 runs: 2 to 3 s each on 4 vCPUs (AMD EPYC), summing to 49 s.", "Its runs, timed or not, include those on the perfect crystal, and any on an element, but not those behind its hull of competing phases."]}}